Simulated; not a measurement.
{"material": "amorphous Al₄₂B₂₉Si₂₉ oxide", "family": "silicate glasses and oxynitrides", "design": {"base": "Al", "second": "B", "second_percent": 29, "third": "Si", "third_percent": 29, "fourth": null, "fourth_percent": 0, "nitrogen": 0}, "nominal_atomic_percent": {"Al": 15.88, "B": 10.96, "O": 62.19, "Si": 10.96}, "method": "One cell of this glass, which learned potentials quenched from the melt and DFT then relaxed. One cell's values scatter about the glass's. Springs kept the hot anions from pairing. So fast a quench leaves more disorder than a real glass has, and the composition may really crystallise or unmix. VASP then calculated the cells in r²SCAN+rVV10 at one k-point, without spin. A cell counts as relaxed if no force is over 0.15 eV/Å. A learned potential proposes how the ions follow a strain or a field, and directions in which it slides are pinned. That can leave one cell's modulus a fifth too high. The moduli are Voigt's averages, an upper bound. Neighbours are counted within 1.32 times the cation's usual distance to its three nearest anions, and their means are over the cations. The mean bond length averages each kind of bond's median. The formation energy is from the elements' crystals and molecules, whose runs had their own cutoff and k-meshes, with no correction. The electrons' responses are plain r²SCAN's. The spectrum is of independent electrons on a finer mesh, with the empty bands raised by HSE06's shift. Tauc's line is fitted where α is 30,000 to 200,000 per cm, and no gap is given where it ends well below the cells' lowest transitions. The index is at 633 nm, from ε∞ in a finite field, with that spectrum's dispersion.", "check_against_measurements": {"summary": "Against measurements on dense films and bulk glasses of oxides and oxynitrides, this method's mean error, and its root-mean-square error in a change, were: density 1% low and 5% (45 cases); Young's modulus 18% low and 21% (29 cases); index 1% high and 3% (34 cases); dielectric constant κ 3% low and 37% (76 cases); Tauc gap 13% low and 23% (31 cases, and 1 with no value). Over amorphous materials of all sorts, they were 1% high and 2% for 50 bond lengths, and 1% high and 13% for 53 coordination numbers. No formation energy or thermal conductivity was compared.", "properties": {"density": {"bar": "met", "least_change_taken_as_resolved": "12%"}, "Young's modulus": {"bar": "missed, with an error in a change of 21% (23% among films), against a bar of 11% and 64% for predicting no change", "least_change_taken_as_resolved": "26%"}, "refractive index": {"bar": "missed, with an error in a change of 4.1% among films, against a bar of 3.5% and 19% for predicting no change", "least_change_taken_as_resolved": "7%"}, "dielectric constant κ": {"bar": "missed, with an error in a change of 37% (45% among films), against a bar of 15% and 90% for predicting no change", "least_change_taken_as_resolved": "57%"}, "Tauc gap": {"bar": "missed, with an error in a change of 23%, against a bar of 9% and 39% for predicting no change", "least_change_taken_as_resolved": "26%"}, "mean bond length": {"bar": "missed, with an error in a change of 2.7% among films, against a bar of 2% and 22% for predicting no change", "least_change_taken_as_resolved": "4%"}, "mean coordination number": {"bar": "missed, with an error in a change of 13% (15% among films), against a bar of 10% and 69% for predicting no change", "least_change_taken_as_resolved": "17%"}}}, "atoms_in_the_cell": {"Al": 17, "B": 11, "O": 64, "Si": 11}, "density_g_per_cm3": 2.499, "youngs_modulus_gpa": 74.827, "mean_coordination": 3.897, "mean_bond_length_angstrom": 1.656, "formation_energy_ev_per_atom": -2.926, "static_dielectric_constant": 5.321, "refractive_index": 1.551, "tauc_gap_ev": 6.663, "bulk_modulus_gpa": 57.938, "shear_modulus_gpa": 29.121, "electronic_dielectric_constant": 2.377, "hse06_gap_between_levels_at_gamma_ev": 5.804, "failures": [], "structure_from_the_learned_potential": {"cubic_cell_side_angstrom": 10.845, "positions_angstrom": {"Al": [[8.555, 0.993, 1.101], [3.18, 1.262, 6.675], [1.337, 4.586, 0.65], [2.823, 10.722, 9.128], [8.304, 5.482, 9.233], [0.184, 6.781, 9.244], [4.763, 2.547, 8.458], [9.167, 0.262, 7.929], [8.02, 8.688, 1.553], [9.871, 10.763, 4.891], [6.883, 10.179, 3.454], [8.189, 2.849, 8.547], [2.91, 8.342, 7.851], [3.996, 8.272, 0.256], [4.722, 7.165, 5.898], [0.464, 9.445, 7.678], [9.992, 9.523, 10.669]], "B": [[8.756, 4.99, 4.532], [4.727, 3.837, 5.957], [4.022, 3.893, 10.674], [9.696, 2.388, 6.02], [1.449, 8.067, 0.505], [6.923, 1.124, 9.723], [5.999, 8.638, 7.31], [4.203, 0.405, 4.223], [7.506, 9.867, 6.038], [3.104, 1.214, 2.099], [10.694, 3.799, 9.704]], "O": [[8.946, 2.299, 2.12], [6.967, 5.693, 10.285], [1.655, 2.04, 6.62], [9.794, 9.0, 1.61], [10.208, 10.007, 8.952], [0.063, 10.181, 3.659], [6.067, 3.961, 5.799], [4.247, 1.301, 1.293], [8.376, 1.143, 9.434], [6.459, 2.254, 8.867], [8.181, 5.685, 5.562], [6.757, 8.491, 8.401], [1.827, 1.422, 1.617], [6.697, 8.517, 2.859], [1.6, 0.654, 10.026], [0.331, 7.612, 3.456], [4.625, 8.5, 7.206], [5.933, 6.316, 6.809], [7.747, 10.559, 7.128], [2.998, 4.265, 0.604], [9.677, 1.618, 4.953], [8.211, 6.997, 1.31], [4.158, 8.437, 1.98], [0.808, 5.404, 2.037], [5.718, 6.29, 1.846], [6.357, 2.514, 2.653], [8.131, 3.841, 4.14], [10.426, 3.548, 6.126], [9.085, 1.989, 7.24], [9.848, 5.447, 3.915], [3.85, 4.765, 5.476], [7.841, 10.526, 2.038], [7.683, 4.514, 1.638], [3.395, 9.108, 9.56], [10.243, 0.495, 0.507], [1.131, 7.799, 8.076], [3.836, 1.047, 8.356], [10.309, 10.299, 6.534], [3.894, 0.247, 5.525], [6.223, 10.766, 9.56], [0.295, 8.049, 10.548], [3.959, 3.783, 9.321], [2.148, 10.027, 7.578], [4.828, 7.259, 4.223], [9.232, 3.903, 9.63], [6.878, 1.515, 0.357], [0.393, 3.02, 0.147], [5.411, 0.071, 3.747], [5.216, 3.521, 0.443], [0.397, 3.101, 8.628], [2.48, 7.275, 0.176], [3.21, 0.948, 3.415], [8.115, 10.122, 4.788], [5.723, 8.436, 10.79], [9.409, 6.678, 8.753], [1.553, 5.641, 4.575], [3.012, 6.937, 6.478], [7.621, 4.491, 7.836], [1.45, 9.006, 1.529], [6.556, 8.883, 6.054], [8.166, 9.275, 10.595], [4.315, 2.767, 6.718], [1.698, 4.736, 7.068], [0.497, 5.146, 9.99]], "Si": [[7.097, 5.891, 1.037], [7.825, 3.3, 2.655], [6.694, 9.241, 9.827], [5.293, 7.6, 2.735], [0.219, 8.984, 2.631], [0.871, 3.339, 7.116], [0.428, 6.001, 3.455], [0.814, 1.4, 0.352], [2.442, 5.511, 5.88], [6.959, 5.149, 6.471], [5.614, 2.203, 1.249]]}}, "structure_relaxed_by_dft": {"cubic_cell_side_angstrom": 10.828, "positions_angstrom": {"Al": [[8.537, 0.994, 1.064], [3.166, 1.238, 6.673], [1.334, 4.589, 0.644], [2.813, 10.707, 9.127], [8.286, 5.47, 9.217], [0.183, 6.768, 9.217], [4.759, 2.539, 8.43], [9.152, 0.257, 7.92], [8.02, 8.677, 1.556], [9.86, 10.751, 4.873], [6.879, 10.177, 3.436], [8.171, 2.838, 8.541], [2.911, 8.333, 7.841], [3.986, 8.261, 0.255], [4.722, 7.182, 5.89], [0.46, 9.427, 7.659], [9.99, 9.508, 10.654]], "B": [[8.753, 4.988, 4.531], [4.717, 3.812, 5.934], [4.022, 3.896, 10.646], [9.681, 2.391, 6.015], [1.453, 8.047, 0.501], [6.902, 1.106, 9.71], [6.006, 8.619, 7.309], [4.194, 0.388, 4.233], [7.493, 9.858, 6.025], [3.092, 1.224, 2.113], [10.674, 3.794, 9.696]], "O": [[8.927, 2.298, 2.087], [6.945, 5.684, 10.264], [1.654, 2.044, 6.61], [9.793, 8.98, 1.611], [10.197, 9.99, 8.938], [0.085, 10.184, 3.651], [6.059, 3.952, 5.776], [4.227, 1.308, 1.295], [8.368, 1.13, 9.446], [6.448, 2.234, 8.845], [8.164, 5.674, 5.563], [6.775, 8.456, 8.392], [1.814, 1.428, 1.637], [6.689, 8.513, 2.846], [1.594, 0.656, 10.023], [0.353, 7.614, 3.454], [4.627, 8.494, 7.219], [5.905, 6.299, 6.803], [7.724, 10.554, 7.119], [2.989, 4.25, 0.589], [9.668, 1.621, 4.947], [8.196, 6.989, 1.307], [4.148, 8.454, 1.976], [0.808, 5.406, 2.028], [5.697, 6.29, 1.839], [6.346, 2.508, 2.656], [8.145, 3.825, 4.136], [10.404, 3.561, 6.13], [9.072, 1.984, 7.24], [9.835, 5.466, 3.915], [3.831, 4.733, 5.457], [7.841, 10.514, 2.025], [7.655, 4.513, 1.646], [3.384, 9.097, 9.557], [10.231, 0.487, 0.51], [1.13, 7.788, 8.055], [3.824, 1.048, 8.357], [10.284, 10.277, 6.519], [3.874, 0.206, 5.532], [6.208, 10.728, 9.542], [0.299, 8.033, 10.524], [3.979, 3.798, 9.285], [2.143, 10.019, 7.568], [4.821, 7.248, 4.214], [9.21, 3.896, 9.619], [6.843, 1.498, 0.356], [0.39, 3.022, 0.156], [5.403, 0.059, 3.748], [5.216, 3.524, 0.443], [0.401, 3.095, 8.622], [2.487, 7.248, 0.185], [3.206, 0.964, 3.433], [8.104, 10.122, 4.774], [5.709, 8.397, 10.765], [9.39, 6.663, 8.727], [1.552, 5.632, 4.568], [3.016, 6.936, 6.46], [7.601, 4.477, 7.829], [1.458, 9.009, 1.512], [6.555, 8.854, 6.044], [8.161, 9.255, 10.582], [4.314, 2.735, 6.691], [1.695, 4.748, 7.071], [0.496, 5.146, 9.972]], "Si": [[7.076, 5.885, 1.033], [7.815, 3.293, 2.652], [6.69, 9.207, 9.816], [5.279, 7.603, 2.728], [0.239, 8.982, 2.626], [0.873, 3.345, 7.112], [0.434, 6.0, 3.449], [0.809, 1.404, 0.367], [2.444, 5.505, 5.87], [6.939, 5.135, 6.467], [5.598, 2.202, 1.251]]}}, "run_times": ["melt and quench on the learned potential PET-MAD-S 1.6 (with VASP's single points, to correct its pressure), 6 runs (98 to 103 atoms): 3,038 to 3,680 s each on 4 vCPUs (Intel Xeon).", "r²SCAN+rVV10 relaxation in VASP, 6 runs (98 to 103 atoms): 330 to 1,092 s each on 16 vCPUs (AMD EPYC, Intel Xeon).", "r²SCAN response to a field in VASP, 4 runs (98 to 103 atoms): 1,091 to 1,833 s each on 16 vCPUs (AMD EPYC).", "r²SCAN+rVV10 force constants in VASP, 4 runs (98 to 103 atoms): 356 to 699 s each on 16 vCPUs (AMD EPYC, Intel Xeon).", "r²SCAN+rVV10 elastic constants in VASP, 5 runs (98 to 103 atoms): 798 to 1,396 s each on 16 vCPUs (AMD EPYC).", "HSE06 levels in VASP, 4 runs (98 to 103 atoms): 99 to 204 s each on 16 vCPUs (AMD EPYC).", "r²SCAN optical spectrum in VASP, 4 runs (98 to 103 atoms): 304 to 572 s each on 16 vCPUs (AMD EPYC).", "r²SCAN+rVV10 elastic constants in VASP, with no result: 995 s on 16 vCPUs (AMD EPYC)."]}